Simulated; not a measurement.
{"formula": "TlBiS2", "space_group": "R-3m", "property": "an insulator's gap by self-consistent GW, the same whatever the starting functional", "method": {"name": "QSGW, starting from the crystal as relaxed in r²SCAN+rVV10", "program": "VASP 6.6.1; our DFT code", "as_run": ["QSGW, by VASP on top of our DFT code's G₀W₀, on the structure that r²SCAN+rVV10 relaxed in our DFT code, without spin–orbit coupling or phonons. Starting from HSE06, the levels and orbitals are iterated in both G and the screening."], "by_quantity": ["band gap, least direct gap: QSGW"], "in_general": "Quasiparticle self-consistent GW iterates the levels and orbitals until they reproduce themselves, so it doesn't depend on the starting functional. Its screening lacks the attraction between electrons and holes and is too weak, so its gaps were 0.55 eV wider than measured ones on average over 154 crystals (Großmann and colleagues, 2025). Spin–orbit coupling and phonons, which both narrow gaps, are left out. Our DFT code calculates the first step and VASP the further cycles. Our own scripts extrapolate the first step in plane waves and k-points, add the cycles' change, corrected for their coarse mesh, and interpolate onto denser bands."}, "notes": ["QSGW, by VASP on top of our DFT code's G₀W₀, on the structure that r²SCAN+rVV10 relaxed in our DFT code, without spin–orbit coupling or phonons. Starting from HSE06, the levels and orbitals are iterated in both G and the screening."], "structure": {"cell": {"a": 4.095, "c": 22.098}, "sites": [["Tl", "3a", 0, 0, 0], ["Bi", "3b", 0, 0, 0.5], ["S", "6c", 0, 0, 0.2376]], "relaxed_in": "r²SCAN+rVV10", "starting_structure": "a measured one from the Crystallography Open Database"}, "values": {"band_gap_by_QSGW_in_eV": 1.07, "least_direct_gap_by_QSGW_in_eV": 1.07}, "notes_on_the_results": {"notes": ["Band gap by QSGW: 1.07 eV, direct, at Γ.", "Between the two edge states HSE06 gives a gap of 0.83 eV, one step of GW from it gives 0.99 and QSGW gives 1.07.", "Spin–orbit coupling narrows r²SCAN's gap by 0.54 eV, which isn't included."], "on_the_method": {"caveats": ["The numerical error is about ±0.08 eV, its largest part from the first step's extrapolations."], "uncertainty_of_the_calculation": {"band gap": "0.08 eV"}}}, "run_times": {"this_calculation": ["Our DFT code, G₀W₀@HSE06 quasiparticle energies with their ground state, 2 runs (4 atoms, 263 bands, 100 eV screening cutoff): 13 s (49 k-points) and 25 s (108 k-points) on 4 vCPUs (AMD EPYC).", "Our DFT code, G₀W₀@r²SCAN quasiparticle energies with their ground state, 4 runs (4 atoms, 4 k-points): from 3 s (263 bands, 100 eV screening cutoff) to 21 s (1,971 bands, 400 eV screening cutoff) on 4 vCPUs (AMD EPYC), summing to 37 s.", "Our DFT code, r²SCAN+rVV10 single point with band energies, 2 runs (4 atoms, 256 k-points): 3 s (bands at 21 k-points) and 5 s (bands at 4 k-points) on 4 vCPUs (AMD EPYC).", "Our DFT code, r²SCAN single point, 2 runs (4 atoms): 3 s (100 k-points) and 3 s (392 k-points) on 4 vCPUs (AMD EPYC).", "Our DFT code, r²SCAN single point with band energies, 3 runs (4 atoms): from 3 s (256 k-points, bands at 14 k-points) to 5 s (256 k-points, bands at 150 k-points) on 4 vCPUs (AMD EPYC), summing to 11 s.", "Our DFT code, r²SCAN+SOC single point with band energies (4 atoms, 196 k-points, with a search for the band edges over many further k-points): 6 s on 16 vCPUs (Intel Xeon).", "Our DFT code, r²SCAN+SOC single point with band energies (4 atoms, 196 k-points, bands at 7 k-points): 5 s on 4 vCPUs (AMD EPYC)."]}}